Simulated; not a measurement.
{"formula": "Sr2Sb2O2Se3", "space_group": "C2/m", "property": "point defect", "of": {"defect": "Te on Sb's site"}, "method": {"name": "r²SCAN supercell at one k-point, searched from several starting structures in PBEsol, relaxed in VASP, given its energies by single points in our DFT code, corrected for its size, and set against HSE06's band edges", "program": "VASP 6.6.1 for the supercells' structures, with our DFT code for their energies, our DFT code for the band edges and the permittivity, and pydefect 0.10.1 for the correction", "known_error": "Twenty donors' levels were 0.15 eV from measured ones on average, but the seven deeper than 0.1 eV were 0.4 off and the worst 1.4; formation energies were 0.5 eV off for Schottky and Frenkel pairs, nearly all in halides, and a like calculation of neutral oxygen vacancies was 0.8 eV off. All those tests but the oxygen vacancies' had VASP's energies for the supercells, and not our DFT code's. The cells weren't relaxed again in our DFT code, which would usually change the energies only slightly. A capture's relaxation and emission peak are more sensitive to that."}, "notes": ["Charges from +1 to −1 were calculated, in a supercell of 54 atoms whose images lie 10.1 Å apart. There, at one mean-value k-point, away from Γ, VASP relaxed ten defect structures with PBEsol, and then, with r²SCAN, the best at each charge that the defect held. A relaxation stops, often at its first step in the second functional, once it is predicted to gain under 4 meV more in the first or 8 meV in the second, and that gain is counted. One that runs out of steps may have up to 50 meV left. The size correction (after Kumagai and Oba) uses a static permittivity taken as 9 to over 200 by axis. In our DFT code's perturbation theory with r²SCAN a polar vibration is imaginary, at 20i cm⁻¹, so the crystal has no static permittivity of its own, and that vibration is taken as real and very soft.", "O₂ is taken as no richer than at 1000 K and 1 bar, and all else is at 0 K.", "Only the nearest neighbours are listed, so longer bonds may be left out.", "The remaining notes are on the crystal's structure and ground state.", "A measured crystal that otherwise matches it is reported with a distortion to a lower symmetry, which the calculated one lacks."], "caution": "Some of these results are doubtful; see the notes after them.", "structure": {"cell": {"a": 13.394, "b": 4.036, "c": 9.561, "beta": 123.43}, "sites": [["Sr", "4i", 0.1021, 0, 0.3938], ["Sb", "4i", 0.3082, 0, 0.8553], ["O", "4i", 0.3137, 0, 0.6547], ["Se", "2a", 0, 0, 0], ["Se", "4i", 0.3686, 0, 0.2966]], "relaxed_in": "r²SCAN", "starting_structure": "a calculated one from the Alexandria database"}, "values": {"host_band_gap_eV": 1.16, "stable_charges": [1, -1], "further_charges_may_be_stable": true, "transition_levels": [{"charges": "+1/-1", "above_valence_band_eV": 0.46, "below_conduction_band_eV": 0.7}], "formation_energy_with_fermi_level_at_valence_band_top_eV": {"+1": 0.52, "0": 1.04, "-1": 1.44}, "formation_energy_with_fermi_level_in_mid_gap_eV": 0.86, "growth_for_these_energies": {"favours_the_defect": "most", "chemical_potentials_from_elements_at_0_K_eV": {"Te": 0.0, "Sb": -0.48}, "in_equilibrium_with": ["elemental Te", "solid SrSe from the Materials Project", "solid Sr₃Sb₄Se₉ (structure by analogy)", "solid Sr₂Sb₂O₇ from the Materials Project"]}, "capture_of_a_carrier": {"charge_before": 1, "captures": "electron", "zero_phonon_line_eV": 0.64, "relaxation_energy_eV": null, "mean_phonon_energy_meV": null, "huang_rhys_factor": null, "classical_barrier_to_nonradiative_capture_eV": null, "emission_peak_if_radiative_eV": null, "emission_width_at_300_K_eV": null}}, "ground_state": {"method": "r²SCAN", "program": "our DFT code", "energy_above_hull_meV_per_atom": 0, "magnetic_order": "none"}, "notes_on_the_results": {"notes": ["By its imaginary polar vibration the perfect crystal would distort at 0 K, and these numbers are for the undistorted form.", "Aligned by the mean electrostatic potential, HSE06's valence-band top lies 0.16 eV below r²SCAN's, and its conduction-band bottom 0.07 eV above r²SCAN's, whose gap is 0.93 eV with the supercell's settings. These values leave out spin–orbit coupling, which narrows the ground state's gap by 0.06 eV. Unless it is said below, a deep level stays put while those edges move, so its depth changes by that edge's shift.", "The formation energies and levels are from single points in our DFT code with r²SCAN, at the same k-point, on the structures that VASP relaxed: the perfect cell's and the defect's at charges of +1, 0 and −1. The elements' energies are our DFT code's too, as the chemical potentials are. The structures, the spins, the orbitals that decide which states count and the relaxation that follows a capture are VASP's. So are r²SCAN's own gap and band edges above.", "The level (+1/−1) takes more than one electron at once, but there the charge 0 lies 0.06 eV higher, so near that a negative U isn't shown.", "At a charge of +1, it has 1 O at 1.92 Å and 2 Se at 2.74 Å, where Sb had 1 O at 1.96 Å and 2 Se at 2.83 Å. At a charge of −1, it has 1 O at 1.99 Å and 2 Se at 2.79 Å, where Sb had 1 O at 1.96 Å and 3 Se at 2.83 to 2.94 Å (of which 1 Se is now 3.41 Å away).", "At a charge of +1 the defect can capture an electron from the conduction-band bottom, which frees 0.64 eV. The energy that the atoms then give to phonons is uncertain, since before they move the captured carrier may lie partly in a band, so it isn't given, and nor is what follows from it. Any error in HSE06's gap passes into these energies. This capture is at the level (+1/0), 0.52 eV above the valence-band top and 0.64 eV below the conduction-band bottom. That isn't among the levels above, since the state at a charge of 0 misses being stable by 0.06 eV where it comes nearest. In that state, with one unpaired electron and 47% of the atoms' spin on one Te, it has 1 O at 1.94 Å and 2 Se at 2.75 to 2.81 Å, where Sb had 1 O at 1.96 Å and 3 Se at 2.83 to 2.94 Å (of which 1 Se is now 3.16 Å away).", "Not every starting structure settled in the search for a distortion that traps a hole at a charge of −1, so a lower state at a charge of 0 may have been missed.", "The remaining notes are on the crystal's structure and ground state.", "Without spin–orbit coupling, a narrow gap in r²SCAN of a compound of Sb, Te, Hg or Tl can be too wide as well as too narrow."]}, "run_times": {"this_property": ["Our DFT code, r²SCAN single point (9 atoms, 48 k-points): 8 s on 4 vCPUs (Intel Xeon).", "Our DFT code, HSE06 single point with band energies (9 atoms, 81 k-points, bands at 6 k-points): 87 s on 16 vCPUs (AMD EPYC).", "Our DFT code, r²SCAN single point with band energies (9 atoms, 108 k-points, bands at 4 k-points): 9 s on 4 vCPUs (AMD EPYC).", "Our DFT code, r²SCAN DFPT Γ-point phonons, permittivity and Born charges with their ground state (9 atoms, 108 k-points, 375-point k-mesh for the density and further k-points of its own for the field's response): 7.3 min on 16 vCPUs (Intel Xeon).", "Our DFT code, r²SCAN DFPT Γ-point phonons with their ground state (9 atoms, 432 k-points): 4.2 min on 16 vCPUs (Intel Xeon).", "pydefect, finite-size charge corrections, 10 runs: 2 to 5 s each on 4 vCPUs (AMD EPYC), summing to 32 s.", "Our DFT code, r²SCAN single point, 4 runs (54 atoms, 1 k-point): from 32 s to 71 s (charged cell) on 4 vCPUs (Intel Xeon), summing to 3.3 min.", "Its runs, timed or not, include those on the perfect crystal, and any on an element, but not those behind its hull of competing phases."]}}